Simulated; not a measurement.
{"formula": "Sc6Sb5Se", "space_group": "C2/m", "property": "surface energy and work function", "of": {"face": "(1 3 1)", "termination": "Sc6Sb5Se, with Sc6Sb5Se at 2.91 Å beneath it as cut"}, "method": {"name": "r²SCAN on a slab", "program": "dft", "known_error": "In our r²SCAN tests, work functions were 0.2 eV too low on average and up to 0.7 (37 faces of 16 crystals), and five elements' mean surface energies within 21% of measurement; compounds' are untested."}, "notes": ["The surface stress is rough: in our test on one face of a metal, it went from 0.8 to 1.9 N/m with the mesh and the thickness.", "The cut breaks 9.8 Sc–Sb (2.91 to 2.94 Å) and 2.0 Sc–Se (2.85 Å) bonds per nm², for the two new faces together.", "The slab is bare and stoichiometric. A learned potential (PET-OMat) chose its cut and starting positions, from which r²SCAN relaxed it. A reconstruction may have been missed, and no other thickness was tried.", "The values leave out spin–orbit coupling."], "structure": {"cell": {"a": 7.132, "b": 12.329, "c": 7.123, "beta": 109.55}, "sites": [["Sc", "4i", 0.2562, 0, 0.7501], ["Sc", "8j", 0.2451, 0.3364, 0.7453], ["Sb", "2a", 0, 0, 0], ["Sb", "4g", 0, 0.3306, 0], ["Sb", "4h", 0, 0.166, 0.5], ["Se", "2d", 0, 0.5, 0.5]], "relaxed_in": "r²SCAN", "starting_structure": "a calculated one from the Alexandria database", "slab": {"atoms": 48, "thickness_A": 11.6, "surface_cell": {"a": 9.19, "b": 11.65, "gamma": 71.6}}}, "values": {"surface_energy_J_per_m2": 0.54, "work_function_eV": 3.96, "tensile_surface_stress_averaged_over_directions_N_per_m": 1.5, "outer_atoms_move_out_from_slab_middle_A": {"Sc": -0.18, "Sb": 0.18, "Se": -0.05}}, "ground_state": {"method": "r²SCAN", "program": "dft", "energy_above_hull_meV_per_atom": 3, "magnetic_order": "none"}, "run_times": {"this_property": ["The learned potential PET-OMat, first guess at the structure, which DFT may not use (12 atoms): 8 s on 4 vCPUs (AMD EPYC).", "The learned potential PET-OMat, screening and relaxations of candidate slabs, 3 runs (at most 112 atoms): from 34 s (1 face) to 3.2 min (17 faces) on 16 vCPUs (AMD EPYC), summing to 4.5 min.", "r²SCAN relaxation in a fixed cell (48 atoms, 15 k-points, cell with vacuum, 4 steps): 5 s on one H100 GPU.", "r²SCAN relaxation in a fixed cell, 2 runs (cell with vacuum): 55 s (48 atoms, 16 k-points, 5 steps) and 82 s (24 atoms, 36 k-points, 6 steps) on 16 vCPUs.", "r²SCAN single point, 3 runs: from 1.7 min (12 atoms, 805 k-points) to 4.5 min (12 atoms, 690 k-points) on 4 vCPUs, summing to 8.3 min.", "r²SCAN single point, 3 runs: from 37 s (12 atoms, 704 k-points) to 2.2 min (48 atoms, 30 k-points, cell with vacuum) on 16 vCPUs, summing to 3.5 min.", "Together these used 3.3 vCPU-hours and 5 s of an H100.", "These runs were for 3 cuts of its faces together."]}}